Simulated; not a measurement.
{"formula": "Y2Rh4GaSi3", "space_group": "P-4m2", "property": "plasma frequency and Fermi velocity", "method": {"name": "r²SCAN", "program": "The DFT code and BoltzTraP2 26.3.1", "known_error": "In our tests on 28 metals, its plasma frequencies missed the measured ones by 13% in the median and were mostly too high, most of all in the magnets Fe and FeSn, at 1.7 and 2.6 times the measured."}, "notes": ["BoltzTraP2 interpolated the bands from 312 irreducible k-points. The sums over the Fermi surface are at 300 K, without spin–orbit coupling. The plasma frequency is Drude's, unscreened. All electrons are taken to have one mean free path λ, which isn't calculated. Correlations that make electrons heavier are left out."], "structure": {"cell": {"a": 4.116, "c": 9.829}, "sites": [["Y", "2g", 0, 0.5, 0.2527], ["Rh", "1a", 0, 0, 0], ["Rh", "1b", 0.5, 0.5, 0], ["Rh", "2g", 0, 0.5, 0.6357], ["Ga", "1c", 0.5, 0.5, 0.5], ["Si", "1d", 0, 0, 0.5], ["Si", "2g", 0, 0.5, 0.8728]], "relaxed_in": "r²SCAN", "starting_structure": "a calculated one from the Alexandria database"}, "values": {"plasma_frequency_eV": 4.07, "rms_fermi_velocity_1e5_m_per_s": 4.29, "resistivity_times_mean_free_path_1e-16_ohm_m2": 14.0, "lowest_plasma_frequency_eV": 2.52, "highest_plasma_frequency_eV": 4.65, "resistivity_times_mean_free_path_along_best_axis_1e-16_ohm_m2": 10.9, "resistivity_times_mean_free_path_along_worst_axis_1e-16_ohm_m2": 31.8}, "ground_state": {"method": "r²SCAN", "program": "dft", "energy_above_hull_meV_per_atom": 42, "magnetic_order": "none"}, "notes_on_the_results": {"notes": ["The plasma frequency is 4.65 eV in the ab plane and 2.52 along c, with a root mean square of 4.07. On their own k-mesh, these sums have 0.57 states per eV and atom at the Fermi level.", "The resistivity times λ is 10.9 × 10⁻¹⁶ Ω m² in the ab plane and 31.8 along c, with a harmonic mean of 14.0."]}, "run_times": {"this_property": ["r²SCAN single point with band energies (10 atoms, 256 k-points, bands at 56 k-points): 21 s on 4 vCPUs (AMD EPYC).", "r²SCAN single point with band energies, 4 runs (10 atoms, 256 k-points): from 12 s (bands at 126 k-points) to 24 s (bands at 320 k-points) on 16 vCPUs (AMD EPYC), summing to 72 s.", "BoltzTraP2, band interpolation and Boltzmann transport, 3 runs (10 atoms, 7 bands): from 4 s (56 irreducible k-points) to 5 s (312 irreducible k-points) on 4 vCPUs (AMD EPYC), summing to 13 s.", "Together these used 21 vCPU-minutes."]}}